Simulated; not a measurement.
{"formula": "Ga2AsP", "space_group": "I-42d", "property": "Seebeck coefficient against doping and temperature", "of": {"carriers": "holes"}, "method": {"name": "Boltzmann equation at a constant relaxation time, on r²SCAN's bands with spin–orbit coupling", "program": "The DFT code and BoltzTraP2 26.3.1"}, "notes": ["BoltzTraP2 interpolated the bands from 435 k-points that symmetry leaves distinct, and misses further points near the edges by about 2 meV.", "Each mass is that of one parabolic band with as many holes and the same conductivity or Seebeck coefficient.", "The values without an axis are for grains of all orientations side by side.", "While one sign of carrier conducts, the coefficient depends on how the relaxation time changes with energy, and not on its length. The second set of values has scattering in proportion to the density of states, which in doped crystals missed measurements by more, nearly always falling short, and sometimes had the wrong sign.", "Doping only moves the Fermi level in the static crystal's bands, which is crude at 10²¹ per cm³. Phonon drag and polarons are left out, and whether the crystal can be so doped or so heated isn't calculated.", "The remaining notes are on the crystal's structure and ground state.", "The gap in r²SCAN is typically 20 to 30% too narrow, by our tests."], "caution": "Some of these results are doubtful; see the notes after them.", "values": {"net_doping_per_cm3": [1e+18, 1e+19, 1e+20, 1e+21], "seebeck_coefficient_microvolt_per_K": {"300 K": [460, 269, 118, 41], "600 K": [582, 386, 207, 79], "900 K": [653, 456, 267, 112]}, "seebeck_coefficient_with_scattering_by_density_of_states_microvolt_per_K": {"300 K": [374, 191, 61, 24], "600 K": [492, 297, 131, 46], "900 K": [564, 368, 187, 67]}, "seebeck_coefficient_by_axis_microvolt_per_K": {"a": {"300 K": [459, 268, 118, 41], "600 K": [582, 386, 207, 79], "900 K": [654, 456, 267, 112]}, "c": {"300 K": [460, 270, 119, 41], "600 K": [582, 386, 207, 79], "900 K": [653, 456, 266, 111]}}, "conductivity_over_relaxation_time_1e18_per_ohm_m_s": {"300 K": [0.064, 0.63, 5.9, 56], "600 K": [0.059, 0.59, 5.8, 56], "900 K": [0.057, 0.57, 5.7, 55]}, "conductivity_over_relaxation_time_by_axis_1e18_per_ohm_m_s": {"a": {"300 K": [0.063, 0.63, 5.8, 56], "600 K": [0.059, 0.59, 5.7, 56], "900 K": [0.057, 0.57, 5.6, 55]}, "c": {"300 K": [0.064, 0.63, 6.0, 57], "600 K": [0.06, 0.6, 5.8, 56], "900 K": [0.058, 0.58, 5.7, 55]}}, "undoped_seebeck_coefficient_microvolt_per_K": {"900 K": -350}, "undoped_seebeck_coefficient_with_scattering_by_density_of_states_microvolt_per_K": {"900 K": -206}, "undoped_seebeck_coefficient_by_axis_microvolt_per_K": {"a": {"900 K": -369}, "c": {"900 K": -309}}, "undoped_conductivity_over_relaxation_time_1e18_per_ohm_m_s": {"900 K": 0.00068}, "undoped_conductivity_over_relaxation_time_by_axis_1e18_per_ohm_m_s": {"a": {"900 K": 0.00069}, "c": {"900 K": 0.00066}}, "undoped_carriers_of_each_sign_per_cm3": {"900 K": 4200000000000000.0}, "fermi_level_below_the_valence_band_top_eV": {"300 K": [-0.06, 0.0, 0.1, 0.33], "600 K": [-0.2, -0.08, 0.06, 0.32], "900 K": [-0.36, -0.18, 0.01, 0.31]}, "conductivity_mass_in_electron_masses": {"300 K": [0.44, 0.45, 0.48, 0.5], "600 K": [0.48, 0.48, 0.49, 0.5], "900 K": [0.49, 0.49, 0.5, 0.51]}, "seebeck_mass_in_electron_masses": {"300 K": [0.77, 0.79, 0.95, 1.4], "600 K": [0.99, 1.0, 1.1, 1.4], "900 K": [1.2, 1.2, 1.2, 1.4]}, "highest_power_factor_over_relaxation_time_1e10_W_per_m_K2_s": {"300 K": 11, "600 K": 36, "900 K": 69}, "doping_at_that_power_factor_per_cm3": {"300 K": 6e+20, "600 K": 7e+20, "900 K": 9e+20}, "seebeck_coefficient_at_that_power_factor_microvolt_per_K": {"300 K": 59, "600 K": 99, "900 K": 116}, "with_a_coefficient_of_at_least_100_microvolt_per_K": {"highest_power_factor_over_relaxation_time_1e10_W_per_m_K2_s": {"300 K": 8.8, "600 K": 36}, "doping_at_that_power_factor_per_cm3": {"300 K": 2e+20, "600 K": 6e+20}, "seebeck_coefficient_at_that_power_factor_microvolt_per_K": {"300 K": 100, "600 K": 101}}, "gap_of_these_bands_eV": 1.59}, "structure": {"cell": {"a": 5.558, "c": 11.104}, "sites": [["Ga", "8d", 0.2621, 0.25, 0.125], ["As", "4a", 0, 0, 0], ["P", "4b", 0, 0, 0.5]], "relaxed_in": "r²SCAN", "starting_structure": "a calculated one from the Alexandria database"}, "ground_state": {"method": "r²SCAN", "program": "dft", "energy_above_hull_meV_per_atom": 3, "magnetic_order": "none"}, "notes_on_the_results": {"notes": ["The bands have a gap of 1.59 eV, against a gap of 1.65 eV without spin–orbit coupling.", "Within 0.3 eV of their top, the valence bands have maxima at Γ (one valley, shared by 2 bands) and at Γ (one valley, 0.21 eV lower).", "The undoped values hang on the gap, and the coefficient above all on the assumption that electrons and holes have the same relaxation time. At 900 K they hold only for a perfect crystal, since a real one's defects can outnumber so few carriers. At 300 and 600 K the gap is too wide for the sums to give them.", "The highest power factor is sought among the dopings of 10¹⁷ to 10²¹ per cm³ that give the coefficient the carriers' own sign, and leave the Fermi level within 0.5 eV of the gap. At 300 and 600 K its coefficient is under 100 μV/K in size, so the carriers' own conduction of heat would leave a poor thermoelectric.", "The remaining notes are on the crystal's structure and ground state.", "An estimate puts this formula's other structure higher. It rests on a stored DFT result in the DFT code's r²SCAN+rVV10, shifted by a fit to the scale of the DFT code's r²SCAN. Only the shift depends on a structure that a learned potential relaxed."], "on_the_method": {"known_error": "In our only tests with gaps over 1 eV in r²SCAN, on three oxides and TiCoSb, whose gaps reach 2.2 eV, it fell short of all 14 measured coefficients, typically by a third."}}, "run_times": {"this_property": ["r²SCAN+SOC single point with band energies, 4 runs (8 atoms, 75 k-points): from 10 s (bands at 30 k-points) to 54 s (bands at 210 k-points) on 16 vCPUs (AMD EPYC), summing to 1.9 min.", "BoltzTraP2, band interpolation and Boltzmann transport (8 atoms, 18 bands, 435 irreducible k-points): 22 s on 4 vCPUs (AMD EPYC).", "BoltzTraP2, band interpolation and search for valleys (8 atoms, 18 bands, 435 irreducible k-points): 23 s on 4 vCPUs (AMD EPYC).", "Together these used 33 vCPU-minutes."]}}